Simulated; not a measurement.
{"material": "amorphous Si₈₄P₁₆ oxide", "family": "silicate glasses and oxynitrides", "design": {"base": "Si", "second": "P", "second_percent": 16, "third": null, "third_percent": 0, "fourth": null, "fourth_percent": 0, "nitrogen": 0}, "nominal_atomic_percent": {"O": 67.53, "P": 5.19, "Si": 27.27}, "method": "One cell of this glass, which learned potentials quenched from the melt and DFT then relaxed. One cell's values scatter about the glass's. Springs kept the hot anions from pairing. So fast a quench leaves more disorder than a real glass has, and the composition may really crystallise or unmix. VASP then calculated the cells in r²SCAN+rVV10 at one k-point, without spin. A cell counts as relaxed if no force is over 0.15 eV/Å. A learned potential proposes how the ions follow a strain or a field, and directions in which it slides are pinned. That can leave one cell's modulus a fifth too high. The moduli are Voigt's averages, an upper bound. Neighbours are counted within 1.32 times the cation's usual distance to its three nearest anions, and their means are over the cations. The mean bond length averages each kind of bond's median. The formation energy is from the elements' crystals and molecules, whose runs had their own cutoff and k-meshes, with no correction. The electrons' responses are plain r²SCAN's. The spectrum is of independent electrons on a finer mesh, with the empty bands raised by HSE06's shift. Tauc's line is fitted where α is 30,000 to 200,000 per cm, and no gap is given where it ends well below the cells' lowest transitions. The index is at 633 nm, from ε∞ in a finite field, with that spectrum's dispersion.", "check_against_measurements": {"summary": "Against measurements on dense films and bulk glasses of oxides and oxynitrides, this method's mean error, and its root-mean-square error in a change, were: density 1% low and 5% (45 cases); Young's modulus 18% low and 21% (29 cases); index 1% high and 3% (34 cases); dielectric constant κ 3% low and 37% (76 cases); Tauc gap 13% low and 23% (31 cases, and 1 with no value). Over amorphous materials of all sorts, they were 1% high and 2% for 50 bond lengths, and 1% high and 13% for 53 coordination numbers. No formation energy or thermal conductivity was compared.", "properties": {"density": {"bar": "met", "least_change_taken_as_resolved": "12%"}, "Young's modulus": {"bar": "missed, with an error in a change of 21% (23% among films), against a bar of 11% and 64% for predicting no change", "least_change_taken_as_resolved": "26%"}, "refractive index": {"bar": "missed, with an error in a change of 4.1% among films, against a bar of 3.5% and 19% for predicting no change", "least_change_taken_as_resolved": "7%"}, "dielectric constant κ": {"bar": "missed, with an error in a change of 37% (45% among films), against a bar of 15% and 90% for predicting no change", "least_change_taken_as_resolved": "57%"}, "Tauc gap": {"bar": "missed, with an error in a change of 23%, against a bar of 9% and 39% for predicting no change", "least_change_taken_as_resolved": "26%"}, "mean bond length": {"bar": "missed, with an error in a change of 2.7% among films, against a bar of 2% and 22% for predicting no change", "least_change_taken_as_resolved": "4%"}, "mean coordination number": {"bar": "missed, with an error in a change of 13% (15% among films), against a bar of 10% and 69% for predicting no change", "least_change_taken_as_resolved": "17%"}}}, "atoms_in_the_cell": {"O": 69, "P": 6, "Si": 27}, "density_g_per_cm3": 2.214, "youngs_modulus_gpa": 57.01, "mean_coordination": 4.061, "mean_bond_length_angstrom": 1.607, "formation_energy_ev_per_atom": -2.799, "static_dielectric_constant": 3.886, "refractive_index": 1.461, "tauc_gap_ev": 7.807, "bulk_modulus_gpa": 31.854, "shear_modulus_gpa": 23.72, "electronic_dielectric_constant": 2.113, "hse06_gap_between_levels_at_gamma_ev": 6.229, "failures": [], "structure_from_the_learned_potential": {"cubic_cell_side_angstrom": 11.544, "positions_angstrom": {"O": [[4.539, 0.253, 4.44], [7.846, 4.23, 2.487], [11.073, 10.546, 4.313], [0.324, 11.483, 6.7], [0.286, 3.677, 10.211], [0.172, 7.723, 9.838], [4.84, 2.23, 9.327], [4.819, 9.655, 11.057], [2.945, 2.199, 5.229], [9.193, 8.205, 9.765], [2.9, 4.678, 3.94], [3.267, 0.028, 10.37], [4.109, 7.048, 3.673], [1.913, 7.596, 7.912], [9.965, 3.287, 3.649], [10.028, 5.763, 9.009], [9.647, 0.8, 7.727], [0.893, 3.22, 3.982], [8.37, 3.767, 6.812], [5.402, 4.971, 1.591], [4.764, 0.321, 1.919], [7.933, 9.631, 8.16], [8.064, 0.753, 9.764], [6.066, 7.412, 1.859], [8.489, 6.202, 4.463], [7.457, 5.06, 8.898], [11.39, 1.209, 3.167], [5.744, 2.634, 2.715], [10.022, 3.915, 0.985], [10.321, 8.999, 7.57], [10.816, 2.004, 5.521], [0.934, 5.118, 0.607], [4.213, 5.567, 5.948], [1.984, 11.336, 4.746], [10.418, 5.669, 2.483], [5.822, 3.522, 6.387], [3.599, 8.29, 1.406], [10.381, 10.772, 1.869], [0.22, 2.329, 7.938], [5.89, 9.925, 6.54], [5.055, 9.482, 3.215], [7.491, 1.738, 5.341], [10.239, 6.462, 11.523], [6.841, 11.338, 3.526], [1.909, 5.762, 9.754], [7.063, 2.892, 10.368], [5.91, 4.821, 4.135], [4.924, 6.981, 11.174], [3.671, 0.01, 6.785], [4.637, 2.407, 0.375], [9.557, 3.463, 8.829], [6.649, 6.139, 6.263], [7.903, 8.181, 5.928], [10.513, 1.362, 9.993], [4.438, 10.001, 8.711], [3.122, 2.384, 2.605], [1.006, 9.089, 5.872], [2.757, 3.532, 10.721], [5.844, 0.091, 9.987], [9.2, 0.531, 3.767], [9.829, 10.575, 9.513], [3.546, 8.927, 6.415], [7.172, 5.593, 11.418], [2.696, 8.194, 10.398], [8.981, 6.164, 6.978], [8.192, 10.755, 5.749], [2.122, 6.877, 5.358], [5.128, 4.557, 10.311], [6.855, 1.682, 7.87]], "P": [[9.431, 0.521, 9.28], [11.139, 2.444, 4.087], [8.086, 6.607, 5.807], [9.385, 9.27, 8.652], [10.452, 11.396, 3.167], [4.498, 10.851, 10.065]], "Si": [[4.723, 8.045, 2.561], [0.733, 10.573, 5.426], [7.459, 9.584, 6.578], [9.426, 4.352, 2.468], [1.534, 4.545, 10.726], [10.292, 6.969, 9.989], [5.917, 6.246, 0.694], [6.422, 1.616, 9.456], [11.052, 1.268, 6.986], [10.92, 2.822, 9.271], [4.539, 1.933, 1.873], [4.388, 10.118, 7.111], [2.57, 3.115, 3.93], [5.286, 11.064, 3.224], [1.686, 7.338, 9.478], [8.881, 4.845, 8.097], [6.764, 4.498, 10.231], [3.275, 0.599, 5.332], [5.685, 4.965, 5.715], [2.15, 8.096, 6.421], [10.888, 5.339, 0.922], [6.246, 4.173, 2.722], [7.191, 2.682, 6.659], [4.312, 3.159, 10.523], [3.336, 6.06, 4.686], [7.833, 0.336, 4.654], [3.975, 8.281, 11.366]]}}, "structure_relaxed_by_dft": {"cubic_cell_side_angstrom": 11.539, "positions_angstrom": {"O": [[4.547, 0.261, 4.441], [7.835, 4.23, 2.491], [11.079, 10.546, 4.286], [0.313, 11.491, 6.679], [0.277, 3.692, 10.211], [0.177, 7.717, 9.838], [4.84, 2.221, 9.318], [4.826, 9.648, 11.053], [2.947, 2.208, 5.226], [9.196, 8.212, 9.753], [2.898, 4.683, 3.933], [3.282, 0.025, 10.376], [4.115, 7.046, 3.686], [1.922, 7.589, 7.912], [9.957, 3.273, 3.631], [10.023, 5.771, 8.993], [9.633, 0.809, 7.724], [0.888, 3.222, 3.979], [8.375, 3.754, 6.814], [5.391, 4.964, 1.596], [4.752, 0.312, 1.915], [7.937, 9.632, 8.152], [8.069, 0.764, 9.767], [6.063, 7.405, 1.866], [8.476, 6.195, 4.464], [7.441, 5.062, 8.889], [11.393, 1.212, 3.166], [5.731, 2.623, 2.72], [10.009, 3.91, 0.974], [10.321, 9.007, 7.565], [10.804, 2.015, 5.511], [0.933, 5.119, 0.623], [4.203, 5.559, 5.956], [1.99, 11.339, 4.744], [10.404, 5.663, 2.487], [5.824, 3.511, 6.396], [3.598, 8.284, 1.41], [10.384, 10.797, 1.836], [0.206, 2.346, 7.932], [5.892, 9.933, 6.535], [5.048, 9.478, 3.225], [7.504, 1.73, 5.331], [10.228, 6.455, 11.512], [6.845, 11.33, 3.512], [1.914, 5.76, 9.765], [7.059, 2.889, 10.365], [5.892, 4.807, 4.14], [4.923, 6.976, 11.173], [3.679, 0.018, 6.788], [4.64, 2.4, 0.372], [9.539, 3.468, 8.85], [6.642, 6.124, 6.26], [7.879, 8.163, 5.935], [10.515, 1.36, 9.989], [4.445, 10.001, 8.713], [3.11, 2.382, 2.599], [1.009, 9.097, 5.877], [2.751, 3.525, 10.726], [5.85, 0.084, 9.987], [9.211, 0.527, 3.758], [9.82, 10.578, 9.505], [3.55, 8.923, 6.418], [7.166, 5.583, 11.418], [2.701, 8.194, 10.396], [8.971, 6.155, 6.968], [8.202, 10.736, 5.729], [2.116, 6.879, 5.356], [5.119, 4.548, 10.302], [6.856, 1.66, 7.861]], "P": [[9.429, 0.531, 9.275], [11.134, 2.444, 4.078], [8.072, 6.598, 5.807], [9.386, 9.277, 8.645], [10.458, 11.396, 3.142], [4.507, 10.841, 10.064]], "Si": [[4.721, 8.04, 2.571], [0.73, 10.574, 5.41], [7.459, 9.58, 6.568], [9.416, 4.342, 2.463], [1.532, 4.543, 10.736], [10.29, 6.971, 9.981], [5.913, 6.238, 0.701], [6.428, 1.606, 9.452], [11.038, 1.279, 6.975], [10.911, 2.83, 9.273], [4.527, 1.924, 1.87], [4.39, 10.117, 7.111], [2.565, 3.119, 3.925], [5.287, 11.062, 3.222], [1.691, 7.334, 9.476], [8.872, 4.842, 8.095], [6.756, 4.496, 10.226], [3.28, 0.607, 5.334], [5.673, 4.951, 5.72], [2.147, 8.098, 6.42], [10.878, 5.339, 0.925], [6.236, 4.161, 2.728], [7.196, 2.665, 6.654], [4.303, 3.146, 10.516], [3.329, 6.059, 4.69], [7.844, 0.329, 4.637], [3.976, 8.279, 11.366]]}}, "run_times": ["melt and quench on the learned potential PET-MAD-S 1.6, 4 runs (102 atoms): 7,187 to 7,778 s each on 4 vCPUs (AMD EPYC).", "r²SCAN+rVV10 relaxation in VASP, 6 runs (98 to 102 atoms): 264 to 1,124 s each on 16 vCPUs (AMD EPYC, Intel Xeon).", "r²SCAN response to a field in VASP, 4 runs (98 to 102 atoms): 877 to 1,193 s each on 16 vCPUs (AMD EPYC, Intel Xeon).", "r²SCAN+rVV10 force constants in VASP, 4 runs (98 to 102 atoms): 394 to 978 s each on 16 vCPUs (AMD EPYC).", "r²SCAN+rVV10 elastic constants in VASP, 6 runs (98 to 102 atoms): 722 to 1,436 s each on 16 vCPUs (AMD EPYC, Intel Xeon).", "HSE06 levels in VASP, 4 runs (98 to 102 atoms): 115 to 162 s each on 16 vCPUs (AMD EPYC, Intel Xeon).", "r²SCAN optical spectrum in VASP, 4 runs (98 to 102 atoms): 301 to 1,085 s each on 16 vCPUs (AMD EPYC, Intel Xeon).", "melt and quench on the learned potential PET-MAD-S 1.6 (with VASP's single points, to correct its pressure), 2 runs (98 atoms): 4,792 to 4,874 s each on 4 vCPUs (AMD EPYC).", "r²SCAN response to a field in VASP (again, by damped steps, as the Born charges had missed their sum rule), 2 runs (98 to 102 atoms): 1,338 to 2,872 s each on 16 vCPUs (AMD EPYC, Intel Xeon)."]}